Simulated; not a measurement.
{"formula": "Y3In2Al2", "space_group": "C2/m", "property": "relaxed structure and formation energy", "method": {"name": "r²SCAN", "program": "dft", "known_error": "On alloys and other crystals with few anions or none in our tests, it missed measured formation enthalpies by 0.05 eV per atom and volumes by 1.5% on average. Its competing phases and elements may have used any of our builds. Put on one zero, their energies agreed within 0.13 meV per atom in nine of ten, but about one magnetic run in fifty ended in another state."}, "notes": ["A learned potential took the relaxation's first steps, and DFT finished it. No distortion of lower symmetry was looked for, except any that an order of spins or orbitals brings, so the crystal may be unstable against one.", "The hull is built from a list of measured and predicted phases of these elements, in the same method. Most of those were relaxed by a learned potential and then loosely by DFT, which in a few left the potential's cell as it was.", "In our tests the cohesive energies of 22 transition metals missed by 0.4 eV per atom on average, and a compound carries its elements' errors in proportion.", "The states at the Fermi level are averaged over about 0.1 eV.", "A label such as Y1 counts that element's sites, in the structure's order.", "The formation energy is relative to hcp Y (ferromagnetic in r²SCAN, unlike the real metal; the moments lower that metal by about 40 meV per Y atom), tetragonal In and fcc Al.", "Our list of phases has no other structure of this formula, so none was compared."], "caution": "Some of these results are doubtful; see the notes after them.", "structure": {"cell": {"a": 10.956, "b": 4.611, "c": 7.199, "beta": 105.34}, "sites": [["Y", "2a", 0, 0, 0], ["Y", "4i", 0.1636, 0, 0.6198], ["In", "4i", 0.4556, 0, 0.6868], ["Al", "4i", 0.3074, 0, 0.0561]], "relaxed_in": "r²SCAN", "before_relaxation": {"source": "a calculated one from the Alexandria database", "space_group": "C2/m", "cell": {"a": 10.982, "b": 4.623, "c": 7.172, "beta": 104.52}, "sites": [["Y", "2a", 0, 0, 0], ["Y", "4i", 0.1628, 0, 0.619], ["In", "4i", 0.4535, 0, 0.6882], ["Al", "4i", 0.3082, 0, 0.0553]]}}, "values": {"formation_energy_eV_per_atom": -0.528, "energy_above_hull_meV_per_atom": 76, "cohesive_energy_eV_per_atom": 4.01, "band_gap_eV": 0.0, "states_at_fermi_level_per_eV_per_atom": 0.68, "unenhanced_sommerfeld_coefficient_mJ_per_K2_per_mol_of_atoms": 1.59, "density_g_per_cm3": 5.21, "volume_Å3_per_atom": 25.05, "magnetic_order": "none", "kind_of_order_is_decided_in_this_method": false, "list_of_orders": [{"order": "parallel spins", "energy_meV_per_magnetic_atom": -1.4}, {"order": "no moments", "energy_meV_per_magnetic_atom": 0}], "dimensions_of_bonding": 3, "is_polar": false, "nearest_neighbours_Å": {"Al–Al": 2.65, "In–Al": 2.76, "Y–In": 3.11}, "neighbours": {"Y1": "4 In at 3.17 Å, 6 Al (4 at 3.22 and 2 at 3.28 Å) and 2 Y at 3.65 Å", "Y2": "5 In (1 at 3.11, 2 at 3.22 and 2 at 3.36 Å), 3 Al (1 at 3.12 and 2 at 3.24 Å) and 4 Y (1 at 3.54, 1 at 3.65 and 2 at 3.69 Å)", "In": "2 Al at 2.76 and 3.46 Å, 1 In at 3.09 Å and 7 Y at 3.11 to 3.36 Å", "Al": "2 Al at 2.65 Å, 2 In at 2.76 and 3.46 Å and 6 Y at 3.12 to 3.28 Å"}, "lowest_mixture_of_other_formulas": [{"formula": "YIn", "space_group": "Cmcm", "share_of_atoms": 0.571, "formation_energy_eV_per_atom": -0.621, "structure_is_by_analogy": true}, {"formula": "YAl2", "space_group": "Fd-3m", "share_of_atoms": 0.429, "formation_energy_eV_per_atom": -0.581, "structure_is_from": "the Materials Project"}], "energy_above_that_mixture_meV_per_atom": 76}, "notes_on_the_results": {"notes": ["The YIn in the mixture lies 17 meV per atom below a measured form, which is in space group Pm-3m (COD 1539397).", "The magnetic order is undecided, since the lowest states are too close to rank with confidence. One of them has a net moment of 0.4 μB per formula unit, and the values are for another.", "This is the lowest state found from eight collinear starts. The list's distances and energies, per magnetic atom, are from rougher runs with fewer k-points, on the structure relaxed from parallel spins. The differences below zero are too small for those runs to tell, and the lowest had no final run. The atoms that count as magnetic here are 2/3 of the Y."]}, "run_times": {"relaxation_and_ground_state": ["The learned potential PET-MAD, first guess at the structure, which DFT may not use (7 atoms): 17 s on 4 vCPUs (AMD EPYC).", "r²SCAN single point, 8 runs (7 atoms): from 5 s (240 k-points, light settings) to 38 s (192 k-points, spin-polarised, light settings) on 4 vCPUs, summing to 2.5 min.", "r²SCAN single point, 5 runs: from 7 s (7 atoms, 576 k-points) to 78 s (14 atoms, 120 k-points, spin-polarised, light settings) on 16 vCPUs (AMD EPYC), summing to 2.5 min.", "r²SCAN relaxation, 2 runs (7 atoms, 240 k-points, spin-polarised, 7 steps): 20 to 26 s each on 16 vCPUs.", "r²SCAN single point with band energies (7 atoms, 288 k-points, bands at 369 k-points): 8 s on 16 vCPUs (AMD EPYC).", "Together these used 65 vCPU-minutes."]}}